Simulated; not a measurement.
{"material": "amorphous Sn₇₉Si₁₃Zn₈ oxide", "nominal_atomic_percent": {"O": 65.75, "Si": 4.45, "Sn": 27.05, "Zn": 2.74}, "how_its_cells_were_made": "The learned potential PET-MAD-S 1.6 cooled 6 melts of about 100 atoms (starting temperature 3200 to 3600 K) at 71 to 80 K/ps, with its pressure corrected to DFT's, to 45% of their starting temperature, and then to 300 K in a few ps. VASP, in r²SCAN+rVV10 without spin, then relaxed each glass's atoms and volume at 0 K. Springs kept the hot anions from pairing. So fast a quench leaves more disorder than a real glass has, and the composition may really crystallise or unmix.", "cell": "Number 2 of 6. One cell's values scatter about the glass's.", "atoms_in_the_cell": {"O": 66, "Si": 5, "Sn": 27, "Zn": 2}, "structure": {"method": "A learned potential's quench, last relaxed in r²SCAN+rVV10 by our DFT code.", "cubic_cell_side_angstrom": 10.92, "positions_angstrom": {"O": [[10.62, 0.76, 8.05], [8.09, 7.35, 8.66], [0.99, 3.31, 1.33], [6.67, 3.43, 3.41], [6.94, 5.21, 10.1], [5.74, 5.44, 4.77], [8.85, 2.49, 7.89], [2.31, 0.5, 9.34], [2.65, 1.93, 5.97], [6.91, 1.24, 6.66], [1.24, 3.78, 4.52], [4.75, 10.91, 5.69], [10.42, 10.15, 2.24], [6.85, 4.45, 7.21], [9.2, 2.94, 2.37], [10.01, 7.18, 6.37], [2.43, 6.62, 7.68], [3.68, 2.57, 3.02], [3.26, 8.35, 9.42], [7.97, 0.57, 1.6], [3.17, 5.25, 3.23], [10.87, 5.83, 10.31], [3.53, 2.37, 10.8], [5.02, 3.0, 5.35], [2.26, 0.77, 1.53], [7.82, 10.59, 4.01], [6.16, 2.02, 9.29], [9.1, 4.9, 8.63], [10.67, 1.03, 0.07], [6.05, 8.69, 4.48], [8.75, 4.61, 5.41], [0.43, 8.47, 8.87], [5.0, 7.53, 7.57], [2.5, 10.84, 4.0], [1.8, 9.17, 0.5], [7.37, 7.2, 6.04], [1.31, 6.53, 1.41], [5.77, 8.03, 10.39], [1.19, 8.24, 3.39], [6.82, 9.57, 6.92], [4.12, 5.77, 9.42], [0.5, 4.65, 6.91], [4.75, 10.84, 0.04], [1.14, 3.2, 9.3], [1.37, 6.37, 5.22], [9.41, 9.99, 6.18], [10.4, 5.16, 3.28], [7.07, 9.12, 1.83], [9.58, 7.91, 0.3], [7.67, 10.29, 9.69], [8.83, 5.19, 1.02], [1.62, 9.41, 6.62], [8.46, 2.11, 4.85], [3.55, 9.19, 2.32], [3.67, 7.87, 4.66], [10.68, 2.21, 5.99], [8.21, 2.74, 10.69], [9.07, 7.91, 3.74], [5.09, 10.69, 8.25], [0.17, 1.62, 3.5], [4.0, 7.08, 1.14], [3.14, 4.52, 6.14], [4.13, 2.79, 7.91], [5.45, 0.13, 2.82], [5.75, 4.88, 1.58], [6.04, 2.16, 1.06]], "Si": [[3.76, 3.03, 6.4], [3.71, 7.06, 8.53], [7.03, 10.49, 2.62], [5.87, 0.0, 6.82], [1.6, 4.83, 5.73]], "Sn": [[0.63, 7.7, 10.75], [4.27, 1.34, 1.53], [7.47, 3.66, 1.53], [3.97, 8.95, 0.27], [5.29, 6.04, 0.02], [1.48, 1.99, 10.82], [8.09, 8.92, 5.13], [9.06, 0.96, 6.46], [2.05, 1.9, 4.1], [9.95, 1.14, 1.88], [5.38, 7.15, 5.59], [1.48, 9.97, 2.41], [4.2, 1.31, 9.19], [7.46, 3.55, 8.91], [10.91, 4.96, 1.36], [7.14, 0.95, 10.69], [8.56, 5.92, 6.95], [10.84, 2.95, 7.86], [4.33, 9.8, 4.15], [6.71, 8.81, 8.78], [10.05, 3.38, 4.32], [1.06, 10.33, 8.25], [4.83, 4.27, 3.43], [8.83, 6.25, 10.2], [2.76, 7.1, 2.87], [7.01, 3.38, 5.46], [0.94, 7.58, 6.9]], "Zn": [[8.95, 8.65, 1.97], [10.62, 6.92, 4.13]]}}, "density": {"method": "The volume that VASP's r²SCAN+rVV10 gave after the learned potential's quench.", "known_error": "It was 4% from the measured density (root mean square) in 45 oxide glasses and dense films.", "g_per_cm3": 5.78}, "thermal_conductivity": {"method": "Calculated by the harmonic theory of Allen and Feldman, in r²SCAN+rVV10 without spin, by our plane-wave PAW DFT code. That relaxed the cell's atoms again at its volume, to 0.003 eV/Å, and found its force constants by perturbation theory, at 500 eV and Γ. They were interpolated to 4×4×4 wavevectors, with the long-ranged forces of the Born charges. A mode's diffusivity sums its couplings to the others by the heat flux, and we gave that sum's delta function a Gaussian's standard deviation of 1.2 meV, which is four spacings of the lower half of the modes. The modes have Bose–Einstein statistics, and the structure is frozen at every temperature. Anharmonicity, the long free paths of sound waves, any electrons' heat and a film's interfaces are left out.", "known_error": "It usually reads low, and it failed its check on films. For about 55 bulk oxide glasses at room temperature, it gave a median 0.8 of the measured value, and 0.65 to 1.1 for eight in ten. About a quarter of those were measured as diffusivities, which we multiplied by our own heat capacities. For 19 oxide and nitride films the median was 0.8 too, but that range was 0.5 to 1.6, and it predicted the changes between one laboratory's films no better than assuming none. In–Zn and In–Ga–Zn oxides read 0.45 to 0.75, and no oxide of Hf or Zr could be checked. Other temperatures are nearly unchecked, and the cold values can be much lower still, as Si₃N₄'s was at 100 K.", "cautions": ["Some of these results are doubtful; see the notes after them."], "at_300_k_w_per_m_k": 0.672, "along_x_y_and_z_at_300_k_w_per_m_k": [0.693, 0.636, 0.688], "by_temperature_w_per_m_k": {"100 K": 0.376, "150 K": 0.493, "200 K": 0.575, "250 K": 0.632, "300 K": 0.672, "400 K": 0.723, "500 K": 0.751, "600 K": 0.768}, "notes_on_the_results": {"cautions": ["In this cell, some interpolated modes away from Γ are imaginary, and are left out."]}}, "dielectric_response": {"method": "Perturbation theory in r²SCAN+rVV10 by our DFT code, on a shifted 2×2×2 mesh, with the ions' part from the harmonic modes at Γ. One soft mode can dominate that part in a cell.", "known_error": "These weren't themselves checked against measurements. In 356 oxide cells both constants were a median 2% above those of a method in VASP, whose static constant erred by about 25% against measured oxides. That one was 1.6 to 1.8 times too high for five of nine films with much La or Zr, and only 0.4 to 0.6 of the four highest measured constants, those of Nb₂O₅, SrTa₂O₆, LaLuO₃ and a bismuth borate.", "electronic_dielectric_constant": 3.89, "static_dielectric_constant": 17.1, "mean_born_charges_e": {"O": -1.97, "Si": 3.32, "Sn": 4.03, "Zn": 2.23}}, "run_times": ["r²SCAN+rVV10 relaxation, perturbation theory with a field and Allen–Feldman sums in our DFT code (100 atoms): 825 s on 16 vCPUs (AMD EPYC)."]}